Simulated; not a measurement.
{"film": "amorphous Ga–Sn oxide (Ga:Sn = 1:1)", "defect": "one added H", "series": "Added H atoms in amorphous Ga–Sn oxide (Ga:Sn = 1:1), from site to site", "method": "Plane-wave PAW DFT in our DFT code, at the one k-point (¼, ¼, ¼) and at the film's own fixed lattice. r²SCAN found the structures, with the middle of a smooth cutoff at 330 eV in the searches and then at 540 eV. HSE06, DD-PBE0 and HISS are single points at those structures, at 510 eV. DD-PBE0 has 1/ε∞ = 0.279 of exact exchange, by the film's calculated ε∞, and HISS is a double range-separated hybrid. An even number of electrons was relaxed without spin, and then tested for a lower magnetic state in r²SCAN, but in the hybrids only at saddles with a narrow gap. \"HSE06, relaxed\" is no single point, but has each structure converged again in HSE06. At each charge DFT relaxed starting structures about the site, and for a full shell that stayed there a learned potential proposed more. The lowest form at the site was taken, which needn't be the lowest in the cell. Where hops were searched, it then settled, step by step, into any lower minimum that it reaches with its electrons kept, either over less than 0.2 eV or, if that minimum is no hop away, by a way no higher than its lowest hop. Values are for the settled form unless they say otherwise. H was searched throughout one sphere, of radius 3.5 Å about an O, so its forms lie at different places. At +1 it's a hydroxyl. At −1 it was searched as H⁻ on metal, and separately as a hydroxyl beside two electrons that metals trap within 4.2 Å of the H, and a level takes the lower of those in each method unless it says otherwise. That second search mostly began by drawing two metals together as the O between them made way, or by making room for a lone pair on any Sn, Sb or Ge. It had no learned potential, hops or settling, so how fast its form arises is unknown, and charge 0 wasn't started from it. A hop moves an O or H by over 1.5 Å to another site, or changes what an H is bonded to. It keeps any trapped electrons at every minimum and saddle on its way, and in r²SCAN has a barrier back of at least 0.15 eV. Its barrier is r²SCAN's highest saddle over the start, with no zero-point energy or correction for images. Where it has several, those within 0.1 eV of that one were tested too, and some lower ones, as where its prefactor is large. Its rate adds the waiting time over any of them that lengthens the wait by a quarter or more in some method. An untested one may still be the slowest. A rate is along that one way, and counts no time in any minimum but the start. A hop's end may fall further. A single hop may be undone, so these aren't the activation energies of diffusion. Climbing-image nudged elastic bands (NEBs) ran towards the likeliest neighbouring minima. A saddle was sought at each hump, and any that converged was relaxed down both sides, until saddles, or NEBs with no hump, joined the two ends, or a few rounds had run. The lowest hops found are given, with each sort of end in turn. Rates are from harmonic transition-state theory with quantum modes and no thermal expansion, times Skodje and Truhlar's tunnelling factor for a parabolic barrier. A prefactor is one saddle's rate divided by exp(−barrier/kT), so it includes the zero-point energy, which the barrier leaves out. Every method's rate has r²SCAN's prefactor, in which any other mode within 15 cm⁻¹ of zero counts as 15. The modes are the whole cell's, at the lower cutoff. Structures and charges are r²SCAN's. A metal counts as bonded to O and to H within 2.35 and 2.2 Å for Ga and 2.6 and 2.35 Å for Sn. A bond to O is broken or made if it passes that by 0.15 Å on both sides. Coordinates are in Å from the O, the vacant site, the H or the middle of two H.", "film's_making": "The film is modelled by 6 cubic and periodic cells of 154 atoms, with no surface and no hydrogen of their own. They're fully oxidised (Ga at +3, Sn at +4), so no cation dopes them, and they have no carriers. A learned potential cooled each from a melt, at 30 K/ps from 1,900 to 700 K, at no pressure. Its cations began mixed at random, and cells so small can't show whether they would separate. r²SCAN relaxed the cells to zero pressure, though a cube keeps a shear stress, mostly of 1 to 2 GPa, and aged them: it put a vacancy (neutral, and +2) or a proton at each O, or a hydride beside each metal atom, relaxed, undid that and relaxed again, and kept forms that were over 0.04 eV lower with no O–O or metal–metal bond. A wider search can still find lower ones. A sputtered or ALD film isn't made so, and its structure may differ.", "known_errors": "A random sample of defects was repeated, across some tens of amorphous oxides of In or Sn with various other cations. At the same structures, 55 r²SCAN barriers differed in VASP by 0.04 eV (root mean square; 5% of their mean). Against the RPA at the same structures, 227 barriers differed by 14% of their mean in r²SCAN, 8% in HSE06, 7% in DD-PBE0 and 18% in HISS (root mean squares). On average r²SCAN's were 7% lower, and HISS's 7% higher. The following tests are of the same methods in amorphous In–Ga–Zn oxides, and not in this film. At 34 sites r²SCAN's search was repeated with twice the effort and another seed. Of their 50 lowest barriers, 37 stayed within 0.05 eV. The rest moved by a median of 24%, and three several-fold, mostly as the defect began in another form. At the full cutoff and with opposite finite differences, 12 hops' r²SCAN prefactors moved by 0.08 of a decade (root mean square; 20%), but the harmonic approximation itself wasn't tested. Converged again in cells eight times as large, in r²SCAN at the lower cutoff, 61 barriers moved by 0.10 eV (root mean square; 12% of their mean), and most where the defect rearranges the film widely. Nine more had saddles whose filled level lay over r²SCAN's conduction edge or within 0.3 eV of it, and at least four of those ionised. Even with their electrons kept at the defect, the nine fell by 25% on average (17% in HSE06 at those structures), and two by over 75%. ", "lab_check": "Nothing that this method gives for defects in this film has been checked against measurements. Against six measured amorphous oxides with Sn or Mg, HSE06's gaps were on average 31% too narrow, and HISS's and DD-PBE0's 12 and 15% off (root mean squares). What follows is of the same method in oxides of In, Ga and Zn alone. We found no measurement of single hops in a film, or of H⁻'s, so only H⁺'s long-range diffusion was tested. For H⁺ in crystalline In₂O₃, HSE06's diffusivity at 450 °C was 6 times the measured one, within our bar of 30 times, but its activation energy was 44% (0.21 eV) too high, which misses our bar of 25%. In amorphous InGaZnO₄, HSE06's diffusivity (a geometric mean of eight cells) was off from four measured ones by a factor of 12 (from the logarithms' root mean square), within the bar of 30, being about 12 times too low at 100 °C and 19 times too high at 400. Its activation energy was 54% (0.44 eV) over the slope through those four, which misses the bar of 25%, and the other methods' were 46 to 68% over. The search was widened after the first comparison, in which HSE06 had a factor of 14 and 61%. The four are from one study, by way of a later paper's figure, of films rich in H whose ratio we took to be 1:1:1, and don't lie on one line: deuterium's slope up to 200 °C is 0.89 eV, and H's from 300 °C is 1.29. In crystalline ZnO, where we set no bar as measured slopes disagree, HSE06's diffusivity at 300 °C was about 85 times two measured ones, which traps may lower. Models of films' anneals and transistors' drift that were built on like calculations have missed their tests against measurements.", "cell": {"atoms": "Ga28 Sn28 O98", "side_Å": 12.39, "film's_density_g/cm³": 5.95}, "site": "cell 6, site 125, an O that was chosen at random, apart from its cell's others", "charges": [{"charge": "+1", "start": {"hydrogen_is": "a hydroxyl", "hydrogen": [{"nearest_O_Å": 0.993, "next_O_Å": 1.75, "between_those_O_Å": 2.66, "nearest_O's_metals": "Ga at 2.04 Å (5 O), Ga at 2.16 Å (5 O), Sn at 2.25 Å (6 O)", "Bader_charge_e": 0.63}]}, "search": "34 relaxations at neighbouring places, 49 NEBs and 64 saddles", "hops": [{"hop": "the proton moves to another O", "saddles_on_the_way": 1, "H_moves_Å": [2.57], "film's_change": {"furthest_move": "O by 0.54 Å", "move_over_0.5_Å": "1 O"}, "saddle": {"its_unstable_mode_moves_most": "H", "hydrogen": [{"nearest_O_Å": 0.969, "next_O_Å": 2.14, "between_those_O_Å": 2.73, "nearest_O's_metals": "Ga at 2.05 Å (5 O), Sn at 2.15 Å (6 O)", "Bader_charge_e": 0.61}], "atoms_within_3.5_Å_of_the_moving_H_xyz": "H 0.00 0.00 0.00; O -0.45 -0.19 0.84; O 0.52 2.04 -0.40; O -1.26 0.40 -1.80; Ga -0.40 1.80 1.27; O 2.26 0.05 0.58; Sn -0.37 -2.34 0.75; O 0.43 -2.22 -1.12; Ga 0.19 1.78 -2.17; Sn -0.36 -1.14 -2.68; O 1.15 0.31 -2.88; Sn 2.46 2.00 0.32; O -2.22 -2.49 -0.10; Ga -1.76 -0.44 2.87; O -0.99 1.25 3.00; O 1.47 -2.62 1.68; Ga 2.74 -1.29 1.62", "imaginary_wavenumber_cm⁻¹": 522}, "end": {"hydrogen_is": "a hydroxyl", "hydrogen": [{"nearest_O_Å": 1.0, "next_O_Å": 1.62, "between_those_O_Å": 2.61, "nearest_O's_metals": "Ga at 1.85 Å (4 O), Sn at 2.15 Å (6 O)", "Bader_charge_e": 0.63}]}, "end_over_the_start_eV": {"r²SCAN": -0.08, "HSE06": -0.1, "DD-PBE0": -0.1, "HISS": -0.08, "HSE06, relaxed": -0.1}, "barrier_eV": {"r²SCAN": 0.54, "HSE06": 0.53, "DD-PBE0": 0.52, "HISS": 0.49, "HSE06, relaxed": 0.53}, "barrier's_range_across_methods": {"eV": 0.05, "percent_of_their_mean": 10}, "zero-point_change_eV": -0.01, "rates": {"100 °C": {"prefactor_THz": 15.0, "log10_of_the_rate_per_second": {"r²SCAN": 5.9, "HSE06": 6.0, "DD-PBE0": 6.1, "HISS": 6.6, "HSE06, relaxed": 6.0}, "range_in_decades": 0.7, "H's_rate_over_D's": 1.4}, "250 °C": {"prefactor_THz": 16.0, "log10_of_the_rate_per_second": {"r²SCAN": 8.0, "HSE06": 8.1, "DD-PBE0": 8.2, "HISS": 8.5, "HSE06, relaxed": 8.1}, "range_in_decades": 0.5, "H's_rate_over_D's": 1.3}, "400 °C": {"prefactor_THz": 16.0, "log10_of_the_rate_per_second": {"r²SCAN": 9.2, "HSE06": 9.2, "DD-PBE0": 9.3, "HISS": 9.5, "HSE06, relaxed": 9.2}, "range_in_decades": 0.4, "H's_rate_over_D's": 1.3}}}, {"hop": "the proton moves to another O", "saddles_on_the_way": 1, "H_moves_Å": [1.5], "film's_change": {"furthest_move": "O by 0.67 Å", "move_over_0.5_Å": "1 O", "bonds_broken": "1 Ga–O"}, "saddle": {"its_unstable_mode_moves_most": "H", "hydrogen": [{"nearest_O_Å": 1.188, "next_O_Å": 1.28, "between_those_O_Å": 2.35, "nearest_O's_metals": "Ga at 1.84 Å (5 O), Ga at 1.94 Å (5 O), Ga at 2.26 Å (5 O)", "Bader_charge_e": 0.62}], "atoms_within_3.5_Å_of_the_moving_H_xyz": "H 0.00 0.00 0.00; O -0.94 -0.25 0.68; O 1.28 0.12 0.02; Ga 0.53 -0.13 1.95; O -0.06 -2.20 -1.03; Sn 1.80 -1.95 -0.16; Ga -2.63 0.39 0.32; Ga 1.78 2.00 0.31; O 1.02 -1.90 1.71; Ga -1.45 -2.38 0.15; O 1.24 1.60 2.13; O 0.90 0.73 -2.72; O 0.36 3.23 -0.06; O -2.98 -1.46 -0.20; O -2.45 2.19 1.08; O -3.04 1.06 -1.35", "imaginary_wavenumber_cm⁻¹": 1057}, "end": {"hydrogen_is": "a hydroxyl", "hydrogen": [{"nearest_O_Å": 0.973, "next_O_Å": 2.16, "between_those_O_Å": 2.58, "nearest_O's_metals": "Ga at 1.85 Å (5 O), Ga at 1.94 Å (5 O)", "Bader_charge_e": 0.62}]}, "end_over_the_start_eV": {"r²SCAN": 0.57, "HSE06": 0.58, "DD-PBE0": 0.58, "HISS": 0.6}, "barrier_eV": {"r²SCAN": 0.92, "HSE06": 0.96, "DD-PBE0": 0.99, "HISS": 1.1, "HSE06, relaxed": 0.96}, "barrier's_range_across_methods": {"eV": 0.18, "percent_of_their_mean": 18}, "zero-point_change_eV": -0.12, "rates": {"100 °C": {"prefactor_THz": 680.0, "log10_of_the_rate_per_second": {"r²SCAN": 2.4, "HSE06": 1.8, "DD-PBE0": 1.4, "HISS": -0.1, "HSE06, relaxed": 1.8}, "range_in_decades": 2.5, "H's_rate_over_D's": 4.6}, "250 °C": {"prefactor_THz": 190.0, "log10_of_the_rate_per_second": {"r²SCAN": 5.4, "HSE06": 5.0, "DD-PBE0": 4.7, "HISS": 3.6, "HSE06, relaxed": 5.0}, "range_in_decades": 1.8, "H's_rate_over_D's": 2.8}, "400 °C": {"prefactor_THz": 100.0, "log10_of_the_rate_per_second": {"r²SCAN": 7.1, "HSE06": 6.8, "DD-PBE0": 6.6, "HISS": 5.7, "HSE06, relaxed": 6.8}, "range_in_decades": 1.4, "H's_rate_over_D's": 2.3}}, "notes": ["At the end, relaxing in HSE06 led to another structure, with a move of 0.8 Å, so that has no value."]}, {"hop": "the proton moves to another O", "saddles_on_the_way": 2, "H_moves_Å": [1.96], "film's_change": {"furthest_move": "O by 0.42 Å"}, "saddle": {"its_unstable_mode_moves_most": "H", "hydrogen": [{"nearest_O_Å": 1.244, "next_O_Å": 1.31, "between_those_O_Å": 2.53, "nearest_O's_metals": "Ga at 1.94 Å (5 O), Ga at 2.08 Å (5 O), Sn at 2.21 Å (6 O)", "Bader_charge_e": 0.62}], "atoms_within_3.5_Å_of_the_moving_H_xyz": "H 0.00 0.00 0.00; O -0.15 -1.07 0.62; O 0.47 0.99 -0.71; O 0.18 -1.53 -1.94; Sn 1.75 -0.10 -1.81; Sn 1.81 -1.11 1.64; O 1.57 0.89 2.08; Ga -0.66 -2.63 -0.65; O 2.54 -1.17 -0.25; Ga -1.30 -1.26 2.18; O -1.93 0.48 -2.15; Sn -0.54 2.10 -2.26; O -1.24 0.50 2.88; O -2.95 -0.68 1.49", "imaginary_wavenumber_cm⁻¹": 1290}, "end": {"hydrogen_is": "a hydroxyl", "hydrogen": [{"nearest_O_Å": 0.974, "next_O_Å": 2.33, "between_those_O_Å": 2.57, "nearest_O's_metals": "Ga at 1.96 Å (5 O), Ga at 2.09 Å (5 O), Sn at 2.27 Å (6 O)", "Bader_charge_e": 0.62}]}, "end_over_the_start_eV": {"r²SCAN": 0.45, "HSE06": 0.46, "DD-PBE0": 0.47, "HISS": 0.49, "HSE06, relaxed": 0.46}, "barrier_eV": {"r²SCAN": 1.06, "HSE06": 1.12, "DD-PBE0": 1.14, "HISS": 1.24, "HSE06, relaxed": 1.12}, "barrier's_range_across_methods": {"eV": 0.18, "percent_of_their_mean": 15}, "zero-point_change_eV": -0.13, "rates": {"100 °C": {"prefactor_THz": 1500.0, "log10_of_the_rate_per_second": {"r²SCAN": 0.8, "HSE06": 0.1, "DD-PBE0": -0.3, "HISS": -1.6, "HSE06, relaxed": 0.1}, "range_in_decades": 2.4, "H's_rate_over_D's": 7.5}, "250 °C": {"prefactor_THz": 260.0, "log10_of_the_rate_per_second": {"r²SCAN": 4.2, "HSE06": 3.7, "DD-PBE0": 3.4, "HISS": 2.5, "HSE06, relaxed": 3.7}, "range_in_decades": 1.7, "H's_rate_over_D's": 3.5}, "400 °C": {"prefactor_THz": 120.0, "log10_of_the_rate_per_second": {"r²SCAN": 6.1, "HSE06": 5.7, "DD-PBE0": 5.5, "HISS": 4.8, "HSE06, relaxed": 5.7}, "range_in_decades": 1.3, "H's_rate_over_D's": 2.6}}}]}, {"charge": "−1", "start": {"hydrogen_is": "H on metal", "hydrogen": [{"nearest_O_Å": 2.229, "its_metals": "Sn at 1.67 Å (6 O), Ga at 1.72 Å (5 O)", "Bader_charge_e": -0.4}]}, "search": "22 relaxations at neighbouring places, 12 NEBs and 18 saddles", "ionising": "It can give electrons to the conduction band, as it becomes a hydroxyl. In r²SCAN the lowest such way found has its top 0.42 eV over the start. That is only an upper bound, and has no rate, since the band lies well over its true edge at this k-point.", "hops": "None with a converged saddle and its electrons trapped all the way was found within about 2.5 eV, which doesn't show that there is none.", "notes": ["1 of the lowest hops didn't hold at the full cutoff."]}], "note_on_the_runs": "A run of rough relaxations has up to four, with the time of all and the steps of the longest.", "run_times": ["rough r²SCAN relaxations of a search, in our DFT code, 16 runs (155 atoms): 180 to 630 s each on 4 vCPUs (AMD EPYC, Intel Xeon).", "rough r²SCAN bands, with their saddles and descents, in our DFT code, 61 runs (155 atoms): 241 to 5,423 s each on 4 vCPUs (AMD EPYC, Intel Xeon).", "r²SCAN saddle search and single point, in our DFT code, 5 runs (155 atoms): 177 to 588 s each on 8 vCPUs (AMD EPYC, Intel Xeon).", "single points in HSE06, DD-PBE0, HISS, with the search for lower states, in our DFT code, 7 runs (155 atoms): 520 to 1,392 s each on 16 vCPUs (AMD EPYC, Intel Xeon).", "HSE06 saddle search and single point, in our DFT code, 4 runs (155 atoms): 510 to 1,273 s each on 16 vCPUs (AMD EPYC).", "r²SCAN relaxation and single point, in our DFT code, 4 runs (155 atoms): 329 to 479 s each on 8 vCPUs (Intel Xeon).", "HSE06 relaxation and single point, in our DFT code, 4 runs (155 atoms): 326 to 703 s each on 16 vCPUs (AMD EPYC, Intel Xeon).", "the whole cell's rough r²SCAN force constants, by finite differences, in our DFT code, 6 runs (155 atoms): 146 to 224 s each on one H100.", "single points in HSE06, DD-PBE0, HISS, with the search for lower states, in our DFT code (155 atoms): 1,096 s on 32 vCPUs (AMD EPYC)."]}